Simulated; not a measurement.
{"formula": "Pb4(BO3)2(SO4)", "space_group": "P2_1/c", "property": "relaxed structure and ground state", "method": {"name": "BLYP", "program": "dft", "in_general": "The crystal is relaxed with density functional theory in a plane-wave PAW code, using BLYP, a GGA functional, with spin. DFT starts from a learned potential's guess (PET-MAD or PET-OMat) where that lies near the starting structure, and from the starting structure too where the guess goes far. A few collinear magnetic orders are tried wherever a moment survives, and the relaxation keeps the starting symmetry unless such an order lowers it. All this is at 0 K, for perfectly ordered crystals, without zero-point energy, spin–orbit coupling, a Hubbard U or long-range dispersion forces.", "caveats": ["Spin–orbit coupling, which is left out, may narrow this gap. In our tests on 186 insulators with lead, pooled over methods from PBE and r²SCAN to hybrids and G₀W₀, it took 0.3 eV off the gap in the median, and up to 1.4."]}, "structure": {"cell": {"a": 7.165, "b": 16.559, "c": 9.974, "beta": 109.39}, "sites": [["Pb", "4e", 0.0048, 0.1936, 0.4234], ["Pb", "4e", 0.1425, 0.0616, 0.7822], ["Pb", "4e", 0.3479, 0.0645, 0.2091], ["Pb", "4e", 0.4639, 0.6667, 0.9193], ["B", "4e", 0.2125, 0.2448, 0.2325], ["B", "4e", 0.2648, 0.5029, 0.9991], ["S", "4e", 0.2834, 0.6274, 0.5096], ["O", "4e", 0.0775, 0.2028, 0.7589], ["O", "4e", 0.0902, 0.5922, 0.5069], ["O", "4e", 0.183, 0.5124, 0.8517], ["O", "4e", 0.2309, 0.0672, 0.5657], ["O", "4e", 0.26, 0.2473, 0.1097], ["O", "4e", 0.2861, 0.1819, 0.3311], ["O", "4e", 0.2804, 0.7186, 0.5254], ["O", "4e", 0.3227, 0.6069, 0.3747], ["O", "4e", 0.3855, 0.5643, 0.0761], ["O", "4e", 0.4475, 0.5946, 0.6374]], "relaxed_in": "BLYP", "starting_structure": "a measured one from the Crystallography Open Database", "before_relaxation": {"space_group": "P2_1/c", "cell": {"a": 6.936, "b": 15.878, "c": 9.605, "beta": 110.77}, "sites": [["Pb", "4e", 0.0065, 0.1779, 0.4249], ["Pb", "4e", 0.1447, 0.0603, 0.7964], ["Pb", "4e", 0.3497, 0.0714, 0.2047], ["Pb", "4e", 0.4379, 0.6756, 0.9053], ["B", "4e", 0.2041, 0.2479, 0.2257], ["B", "4e", 0.263, 0.5039, 0.9989], ["S", "4e", 0.2847, 0.6338, 0.512], ["O", "4e", 0.0576, 0.1973, 0.7388], ["O", "4e", 0.0853, 0.5986, 0.4966], ["O", "4e", 0.1791, 0.5066, 0.8438], ["O", "4e", 0.2309, 0.0648, 0.5754], ["O", "4e", 0.2607, 0.2471, 0.1042], ["O", "4e", 0.2796, 0.1848, 0.3329], ["O", "4e", 0.2956, 0.7232, 0.5596], ["O", "4e", 0.3177, 0.631, 0.369], ["O", "4e", 0.3844, 0.5701, 0.0724], ["O", "4e", 0.4489, 0.589, 0.6284]]}}, "values": {"volume_Å3_per_atom": 16.42, "density_g_per_cm3": 6.2, "formation_energy_eV_per_atom": -1.717, "band_gap_eV": 3.01, "least_direct_gap_eV": 3.01, "magnetic_order": "none"}, "measured": ["Measured at 294 K: a = 6.936 Å, b = 15.878 Å, c = 9.605 Å and β = 110.77° (Ruan et al., Journal of Solid State Chemistry, 2018; COD 1561146). The relaxed volume is 12.9% larger. In the measured cell, the relaxed fractional coordinates put the farthest atom 0.39 Å from its measured place."], "notes_on_the_results": {"notes": ["Relaxed Pb₄(BO₃)₂(SO₄): space group P2_1/c, 68 atoms in the primitive cell, 16.42 Å³ per atom, 6.20 g/cm³", "Neighbours: Pb1 has 5 O at 2.34 to 2.74 Å [1 more O at 3.21 Å]. Pb2 has 4 O (3 at 2.38 to 2.45 and 1 at 2.83 Å) [PbO₄, all to one side, with angles of 72 to 161°; 2 more O at 3.08 to 3.13 Å]. Pb3 has 5 O (3 at 2.35 to 2.48 and 2 at 2.84 to 2.88 Å) [2 more O at 3.18 to 3.20 Å]. Pb4 has 5 O at 2.49 to 2.72 Å [1 more O at 3.02 Å]. B1 and B2 have 3 O at 1.38 to 1.41 Å. S has 4 O (1 at 1.49, 1 at 1.50 and 2 at 1.52 Å). O1, O3, O5 and O9 have 1 B at 1.38 to 1.40 Å and 2 Pb at 2.34 to 2.54 Å. O2 has 1 S at 1.49 Å. O4 and O6 have 1 B at 1.40 to 1.41 Å and 3 Pb at 2.41 to 2.74 Å. O7 and O10 have 1 S at 1.52 Å and 2 Pb at 2.69 to 2.88 Å. O8 has 1 S at 1.50 Å and 1 Pb at 2.84 Å (S–O–Pb 138°). The shortest Pb–B distance is 2.90 Å and Pb–Pb 3.63 Å.", "DFT ends in this structure from a learned potential's guess, which lay near the starting structure.", "Formation energy: −1.717 eV per atom, from fcc Pb (space group Fm-3m), α-rhombohedral B (space group R-3m), orthorhombic S₈ (space group Fddd) and O₂ molecules.", "Magnetism: no moments survive from a start with parallel spins.", "Band gap (BLYP): 3.01 eV, direct, at Γ. Spin–orbit coupling, which is left out, may narrow this gap. In our tests on 186 insulators with lead, pooled over methods from PBE and r²SCAN to hybrids and G₀W₀, it took 0.3 eV off the gap in the median, and up to 1.4."]}, "run_times": {"this_calculation": ["The learned potential PET-MAD, first guess at the structure, which DFT may not use (68 atoms): 17 s on 4 vCPUs (Intel Xeon).", "BLYP single point (68 atoms, 12 k-points, spin-polarised): 51 s on 16 vCPUs (Intel Xeon).", "BLYP relaxation, 2 runs (68 atoms): 46 s (40 k-points, 2 steps) and 2.2 min (12 k-points, 12 steps) on 16 vCPUs.", "BLYP single point with band energies, 2 runs (68 atoms, 12 k-points): 39 s (bands at 11 k-points) and 46 s (bands at 32 k-points) on 16 vCPUs.", "Together these used 85 vCPU-minutes."]}}